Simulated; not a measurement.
{"formula": "YGaS3", "space_group": "Ama2", "property": "point defect", "of": {"defect": "Ga vacancy"}, "method": {"name": "HSE06 supercell at one k-point, with the atoms held where r²SCAN+rVV10 left them after a search in PBEsol, and corrected for its size", "program": "VASP 6.6.1, with our DFT code for the band gap and the permittivities, and pydefect 0.10.1 for the correction", "known_error": "This sort of defect wasn't checked systematically, but donors' levels deeper than 0.1 eV were 0.3 eV from measured ones on average, and anion vacancies' 0.5 eV; it binds localised holes less deeply than our study in r²SCAN, by up to 2 eV in the widest gaps."}, "notes": ["Charges from +3 to −3 were calculated, in a supercell of 50 atoms whose images lie 10.0 Å apart. There, at one mean-value k-point, away from Γ, VASP relaxed 47 defect structures with PBEsol, and then, with r²SCAN+rVV10, the best at each charge that the defect held. A relaxation stops, often at its first step in the second functional, once it is predicted to gain under 4 meV more in the first or 8 meV in the second, and that gain is counted. One that runs out of steps may have up to 50 meV left. The size correction (after Kumagai and Oba) uses a static permittivity of 5.8 to 11.4 by axis.", "The remaining notes are on the crystal's structure and ground state.", "The gap in r²SCAN+rVV10 is typically 20 to 30% too narrow, by our tests."], "caution": "Some of these results are doubtful; see the notes after them.", "values": {"host_band_gap_eV": 2.85, "stable_charges": [3, 1, -1, -3], "transition_levels": [{"charges": "+3/+1", "above_valence_band_eV": 0.4, "below_conduction_band_eV": 2.45}, {"charges": "+1/-1", "above_valence_band_eV": 1.54, "below_conduction_band_eV": 1.3}, {"charges": "-1/-3", "above_valence_band_eV": 2.18, "below_conduction_band_eV": 0.66}]}, "structure": {"cell": {"a": 3.861, "b": 20.722, "c": 6.328}, "sites": [["Y", "4b", 0.25, 0.1698, 0], ["Ga", "4b", 0.25, 0.3834, 0.0646], ["S", "4b", 0.25, 0.0713, 0.7063], ["S", "4b", 0.25, 0.2822, 0.2301], ["S", "4b", 0.25, 0.39, 0.7133]], "relaxed_in": "r²SCAN+rVV10", "starting_structure": "a calculated one from the Alexandria database"}, "ground_state": {"method": "r²SCAN+rVV10", "program": "our DFT code", "energy_above_hull_meV_per_atom": 63, "magnetic_order": "none"}, "notes_on_the_results": {"notes": ["VASP then ran HSE06 on eight of the defect's structures and on the perfect cell, with the atoms held. Those are the states that were stable in r²SCAN or might become so, and the hybrid hasn't tested any other charge. The valence-band top is the perfect cell's highest level, moved by r²SCAN's step from its k-point to the true top, and the gap of 2.8 eV is HSE06's by our DFT code.", "As the Fermi level rises through the gap, the defect's charge goes from +3 to +1, then −1, then −3. (+3/+1) lies 0.40 eV above the valence-band top and 2.45 eV below the conduction-band bottom. It takes more than one electron at once (negative U), and there the charge +2 lies 0.17 eV higher. (+1/−1) lies 1.54 eV above the valence-band top and 1.30 eV below the conduction-band bottom. It takes more than one electron at once (negative U), and there the charge 0 lies 0.32 eV higher. (−1/−3) lies 2.18 eV above the valence-band top and 0.66 eV below the conduction-band bottom. It takes more than one electron at once (negative U), and there the charge −2 lies 0.37 eV higher.", "Counting from the valence-band top, the study from r²SCAN+rVV10's energies, in the same gap, has (+3/+1) at 0.33 eV; (+1/−1) at 1.46 eV; (−1/−2) at 2.01 eV; (−2/−3) at 2.06 eV. That study's energy at a charge of −2 isn't plain r²SCAN's, whose self-interaction tends to spread a carrier. The trapped hole's energy is taken from its orbital, as calculated in the same structure without that carrier.", "At a charge of −3, its 4 nearest S (at first 2.23 to 2.34 Å away) move by up to 0.3 Å outwards and 0.1 Å inwards. At a charge of −1, one S atom nearby moves 3.4 Å, into the empty site, and then has 1 S at 2.08 Å. At a charge of +1, one S atom nearby moves 3.4 Å, into the empty site, and then has 2 S at 2.08 to 2.11 Å. At a charge of +3, one S atom nearby moves 3.7 Å, into the empty site, and then has 3 S at 2.04 to 2.09 Å.", "With self-interaction taken out, the study in r²SCAN traps a hole 2.06 eV from the valence-band top, at a charge of −2. Methods can differ by half an eV or more on such a carrier, even on one structure.", "At a charge of +3 and +1 at least one starting structure didn't settle, or rearranged the whole cell, and is left out. At a charge of −1 or above, the vacancy's holes can bond the anions around it in many ways. So further starting structures brought those anions together, or moved one towards the empty site. The most promising new structures, if any, were also relaxed in r²SCAN+rVV10, and count where it finds them clearly lower. A still lower one isn't ruled out.", "At a charge of +3 it has in effect become S on Ga's site beside a vacancy of S. No barrier to that change was calculated, so a plain vacancy may persist, with other levels. Only the nearest neighbours are listed, so longer bonds may be left out.", "HSE06 often makes so wide a gap too narrow, by a few tenths of an eV or, in the widest, by over 2 eV, so levels may lie further from one edge or both than is given, and one just inside the true gap may be missed."]}, "run_times": {"this_property": ["Our DFT code, r²SCAN single point, 2 runs (10 atoms): 8 s (36 k-points) and 15 s (144 k-points) on 4 vCPUs (AMD EPYC).", "Our DFT code, r²SCAN single point with band energies, 2 runs (10 atoms, 36 k-points): 12 s (bands at 9 k-points) and 25 s (bands at 61 k-points) on 4 vCPUs (AMD EPYC).", "Our DFT code, HSE06 single point with band energies (10 atoms, 36 k-points, bands at 1 k-point): 29 s on 16 vCPUs (AMD EPYC).", "Our DFT code, r²SCAN single point with band energies (10 atoms, 72 k-points, bands at 4 k-points): 17 s on 4 vCPUs (Intel Xeon).", "Our DFT code, r²SCAN DFPT Γ-point phonons, permittivity and Born charges with their ground state (10 atoms, 60 k-points, further k-points of its own for the field's response): 22 s on 16 vCPUs (AMD EPYC).", "pydefect, finite-size charge corrections, 69 runs: 2 to 4 s each on 4 vCPUs, summing to 2.7 min.", "Its runs, timed or not, include those on the perfect crystal, and the semilocal search for the defect's structures."]}}